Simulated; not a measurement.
{"formula": "KCoNpN3", "space_group": "P-1", "property": "relaxed structure and formation energy", "method": {"name": "r²SCAN", "program": "dft", "known_error": "On compounds of Pa to Cm in our tests, with or without rVV10, it missed over 50 measured formation enthalpies by 0.07 to 0.08 eV per atom and 147 volumes by 2.2% on average. Its competing phases and elements may have used any of our builds."}, "notes": ["A learned potential took the relaxation's first steps, and DFT finished it. No distortion of lower symmetry was looked for, except any that an order of spins or orbitals brings, so the crystal may be unstable against one.", "The values with spin–orbit coupling rest on a further run, with no atom moved and the spins started along c. All the others leave it out. With Pa to Cm we haven't tested the coupling's effect on the formation energy against measurement, and it can differ much between functionals and between programs.", "In our tests the cohesive energies of 22 transition metals missed by 0.4 eV per atom on average, and a compound carries its elements' errors in proportion.", "In our tests the cohesive energies of Th to Cm missed by up to 1 eV per atom.", "A label such as N1 counts that element's sites, in the structure's order.", "Our list of phases has no other structure of this formula, so none was compared.", "One of its competing phases is an azide, and r²SCAN makes azides too stable beside N₂. In our tests without dispersion, 11 metal azides all came out below their measured formation enthalpies (Gray and Waddington, 1956, Proc. R. Soc. Lond. A 235, 106), by 0.5 to 1.1 eV for each N₃ group. So an azide can seem stable though the real one would release energy by giving off N₂.", "A partly filled 5f shell has several states in r²SCAN, and a calculation can end in one that is up to 0.1 eV per atom above the lowest, with another gap and another ranking of the magnetic orders. An order of the 5f electrons can distort a crystal far more here than it really does: in our tests it strained a cubic one by 3.5%.", "The moments on neptunium are the spins alone, without the orbital moment, which opposes the spin and is usually as large or larger. The real moments on neptunium, and their order, may be quite different, or they may vanish.", "Neptunium has no stable isotope, so this crystal is radioactive.", "r²SCAN can choose the wrong magnetic order, or give one to a crystal that really has none.", "r²SCAN puts the magnetic metals Cr, Fe and Co too low in energy beside many of their compounds, so this crystal's energy above the hull may be too high."], "caution": "Some of these results are doubtful; see the notes after them.", "structure": {"cell": {"a": 3.457, "b": 7.607, "c": 7.993, "alpha": 75.17, "beta": 89.35, "gamma": 87.03}, "sites": [["K", "2i", 0.2345, 0.1938, 0.2771], ["Co", "2i", 0.2417, 0.073, 0.9044], ["Np", "2i", 0.2675, 0.6642, 0.3408], ["N", "2i", 0.1962, 0.1615, 0.6572], ["N", "2i", 0.269, 0.8455, 0.0554], ["N", "2i", 0.2862, 0.5212, 0.6388]], "relaxed_in": "r²SCAN", "before_relaxation": {"source": "a calculated one from the Alexandria database", "space_group": "P2_1/m", "cell": {"a": 7.676, "b": 3.47, "c": 8.003, "beta": 106.36}, "sites": [["K", "2e", 0.2002, 0.25, 0.2259], ["Co", "2e", 0.0667, 0.25, 0.6008], ["Np", "2e", 0.6667, 0.25, 0.1563], ["N", "2e", 0.1635, 0.25, 0.8471], ["N", "2e", 0.5191, 0.25, 0.8685], ["N", "2e", 0.8453, 0.25, 0.4329]]}}, "values": {"formation_energy_eV_per_atom": -0.683, "energy_above_hull_meV_per_atom": 81, "cohesive_energy_eV_per_atom": 4.73, "band_gap_eV": 0.11, "gap_is_direct": false, "least_direct_gap_eV": 0.17, "density_g_per_cm3": 6.17, "volume_Å3_per_atom": 16.91, "magnetic_order": "antiferromagnetic", "kind_of_order_is_decided_in_this_method": true, "net_moment_μB_per_formula_unit": 0.0, "formation_energy_with_spin_orbit_eV_per_atom": -0.706, "band_gap_with_spin_orbit_eV": 0.09, "dimensions_of_bonding": 3, "is_polar": false, "nearest_neighbours_Å": {"Co–N": 1.84, "Np–N": 2.01, "K–N": 2.95}, "neighbours": {"K": "7 N at 2.95 to 3.28 Å and 3 Co (1 at 3.25, 1 at 3.29 and 1 at 3.33 Å) [1 more N at 3.54 Å]", "Co": "4 N (1 at 1.84, 2 at 1.89 and 1 at 1.92 Å), 2 Co at 2.37 and 2.40 Å and 2 Np at 2.94 and 3.00 Å", "Np": "6 N (2 at 2.01 to 2.03 and 4 at 2.34 to 2.42 Å, the nearest two 175° apart), 2 Co at 2.94 and 3.00 Å and 4 Np (1 at 3.42, 2 at 3.46 and 1 at 3.64 Å)", "N1": "1 Co at 1.92 Å, 2 Np at 2.03 and 2.34 Å and 3 K (1 at 2.99, 1 at 3.08 and 1 at 3.19 Å)", "N2": "3 Co (1 at 1.84 and 2 at 1.89 Å), 1 Np at 2.34 Å and 2 K at 3.22 and 3.28 Å", "N3": "3 Np (1 at 2.01, 1 at 2.35 and 1 at 2.42 Å) and 2 K at 2.95 and 3.01 Å"}, "shortest_distances_of_other_pairs_Å": {"K–K": 3.46, "K–Np": 3.75}, "lowest_mixture_of_other_formulas": [{"formula": "KNpN2", "space_group": "C2/m", "share_of_atoms": 0.406, "formation_energy_eV_per_atom": -1.132, "structure_is_from": "Alexandria"}, {"formula": "KN3", "space_group": "I4/mcm", "share_of_atoms": 0.26, "formation_energy_eV_per_atom": -0.191, "structure_is_from": "the Materials Project"}, {"formula": "Np16N25", "space_group": "R3", "share_of_atoms": 0.167, "formation_energy_eV_per_atom": -1.52, "structure_is_by_analogy": true}, {"formula": "Co", "share_of_atoms": 0.167}], "energy_above_that_mixture_meV_per_atom": 81}, "notes_on_the_results": {"notes": ["The hull is built from a list of measured and predicted phases of these elements, in the same method. Most of those were relaxed by a learned potential and then loosely by DFT, which in a few left the potential's cell as it was. Where a further search of such a phase's structure and magnetic order ended lower and lowers the hull, that result counts.", "The crystal's relaxation began in space group P2_1/m with 12 atoms in the primitive cell, and didn't keep that symmetry.", "Through its 4 N, Co shares edges with 2 Co and 2 Np, and corners with 2 Co (Co–N–Co 132°) and 1 Np. Through its 6 N, Np shares edges with 2 Co and 4 Np, and a corner with 1 Co. That count leaves out K.", "The formation energy is relative to bcc K, ferromagnetic fcc Co (lower in r²SCAN than its usual form), α-Np and N₂ molecules.", "Against the structure on which the magnetic orders were first compared, the lowest one's relaxation strains the crystal by up to 2.9% and shifts atoms by up to 0.19 Å.", "Its gap is called direct or indirect in the zone of the magnetic cell, which is twice as large as the crystal's primitive cell and folds its bands. r²SCAN puts the filled 5f levels of neptunium too high and the empty ones too low, so the real gap may be much wider than r²SCAN's.", "Spin–orbit coupling changes the gap by at most a third, and on average narrows the direct gaps by under a third of the least one, so the bands are taken not to be inverted by it."]}, "run_times": {"relaxation_and_ground_state": ["The learned potential PET-OMat, first guess at the structure, which DFT may not use (12 atoms): 7 s on 4 vCPUs (Intel Xeon).", "r²SCAN single point, 2 runs (12 atoms): 71 s (240 k-points, light settings) and 98 s (48 k-points, spin-polarised) on 4 vCPUs (Intel Xeon).", "r²SCAN single point, 69 runs (spin-polarised): from 24 s (12 atoms, 192 k-points, light settings) to 7.2 min (24 atoms, 120 k-points, light settings) on 16 vCPUs (Intel Xeon), summing to 3.2 h.", "r²SCAN relaxation, 6 runs (spin-polarised): from 6.1 min (12 atoms, 432 k-points, 6 steps) to 21 min (24 atoms, 48 k-points, 25 steps) on 16 vCPUs (Intel Xeon), summing to 77 min.", "r²SCAN single point with band energies, 3 runs (24 atoms, spin-polarised): from 65 s (36 k-points, bands at 12 k-points) to 3.5 min (96 k-points, bands at 178 k-points) on 16 vCPUs (Intel Xeon), summing to 6.8 min.", "r²SCAN+SOC single point with band energies, 2 runs (24 atoms, 36 k-points): 12 min (bands at 12 k-points) and 58 min (with a search for the band edges over many further k-points) on 16 vCPUs (Intel Xeon).", "Together these used 93 vCPU-hours."]}}